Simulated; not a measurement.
{"formula": "LaTmO3", "space_group": "Pnma", "property": "point defect", "of": {"defect": "Tm on La's site"}, "method": {"name": "r²SCAN supercell at one k-point, searched from several starting structures in PBEsol, relaxed in VASP, given its energies by single points in our DFT code, corrected for its size, and set against HSE06's band edges, with the 4f electrons of Tm held in the core, as many as Tm³⁺ has", "program": "VASP 6.6.1 for the supercells' structures, with our DFT code for their energies, our DFT code for the band edges and the permittivity, and pydefect 0.10.1 for the correction", "known_error": "This sort of defect wasn't checked systematically, but donors' levels deeper than 0.1 eV were 0.4 eV from measured ones on average, and anion vacancies' 0.6 eV; any level at which the 4f shell of Tm gains or loses an electron is missing, and so is any charge that needs one, and localised holes were up to 0.8 eV too deep; formation energies were 0.5 eV off for Schottky and Frenkel pairs, nearly all in halides, and a like calculation of neutral oxygen vacancies was 0.8 eV off. All those tests but the oxygen vacancies' had VASP's energies for the supercells, and not our DFT code's. The cells weren't relaxed again in our DFT code, which would usually change the energies only slightly. A capture's relaxation and emission peak are more sensitive to that."}, "notes": ["Charges from +2 to −2 were calculated, in a supercell of 80 atoms whose images lie 11.7 Å apart. There, at one mean-value k-point, away from Γ, VASP relaxed 20 defect structures with PBEsol, and then, with r²SCAN, the best at each charge that the defect held. A relaxation stops, often at its first step in the second functional, once it is predicted to gain under 4 meV more in the first or 8 meV in the second, and that gain is counted. One that runs out of steps may have up to 50 meV left. The size correction (after Kumagai and Oba) uses a static permittivity of 27 to 38 by axis.", "Aligned by the mean electrostatic potential, HSE06's valence-band top lies 0.73 eV below r²SCAN's, and its conduction-band bottom 0.66 eV above r²SCAN's, whose gap is 5.07 eV with the supercell's settings. The 4f electrons of Tm are held in the core, so any band edge, level or trapping that they would bring is left out. Unless it is said below, a deep level stays put while those edges move, so its depth changes by that edge's shift.", "The remaining notes are on the crystal's structure and ground state.", "Tm is calculated as trivalent, with its 4f electrons held in the core, so their moment and levels are left out. Its PAW file is pslibrary's, regenerated with an added f projector that was set by agreement with VASP.", "Tm's empty 4f level may really lie below the conduction band, and narrow the gap.", "The gap in r²SCAN is usually too narrow, unless a real 4f level lies inside it."], "caution": "Some of these results are doubtful; see the notes after them.", "values": {"host_band_gap_eV": 6.45, "stable_charges": [2, 1, 0, -2], "further_charges_may_be_stable": true, "transition_levels": [{"charges": "+2/+1", "above_valence_band_eV": null, "below_conduction_band_eV": null}, {"charges": "+1/0", "above_valence_band_eV": 0.79, "below_conduction_band_eV": 5.66, "kind": "hole localised at the defect"}, {"charges": "0/-2", "above_valence_band_eV": 5.54, "below_conduction_band_eV": 0.91}], "formation_energy_with_fermi_level_at_valence_band_top_eV": {"+2": null, "+1": 0.05, "0": 0.84, "-1": 6.43, "-2": 11.93}, "formation_energy_with_fermi_level_in_mid_gap_eV": 0.84, "growth_for_these_energies": {"favours_the_defect": "most", "chemical_potentials_from_elements_at_0_K_eV": {"Tm": -0.81, "La": 0.0}, "in_equilibrium_with": ["solid Tm₂O₃ from the Materials Project"]}, "opposite_growth": {"chemical_potentials_from_elements_at_0_K_eV": {"Tm": -8.41, "La": -7.56}, "in_equilibrium_with": ["solid La₂O₃ from the Materials Project"], "adds_to_formation_energy_eV": 0.04}, "unpaired_electrons_outside_4f_shells": {"+2": null, "+1": 1, "0": 0, "-2": 0}, "capture_of_a_carrier": {"charge_before": -2, "captures": "hole", "zero_phonon_line_eV": 5.49, "relaxation_energy_eV": 0.74, "mean_phonon_energy_meV": 49, "huang_rhys_factor": null, "classical_barrier_to_nonradiative_capture_eV": null, "emission_peak_if_radiative_eV": 4.75, "emission_width_at_300_K_eV": 0.52}}, "structure": {"cell": {"a": 6.017, "b": 8.394, "c": 5.828}, "sites": [["La", "4c", 0.0487, 0.25, 0.4854], ["Tm", "4a", 0, 0, 0], ["O", "4c", 0.4485, 0.25, 0.6212], ["O", "8d", 0.196, 0.5645, 0.6944]], "relaxed_in": "r²SCAN", "starting_structure": "a calculated one from the Materials Project"}, "ground_state": {"method": "r²SCAN", "program": "our DFT code", "energy_above_hull_meV_per_atom": 0, "magnetic_order_without_4f_moments": "none"}, "notes_on_the_results": {"notes": ["The formation energies and levels are from single points in our DFT code with r²SCAN, at the same k-point, on the structures that VASP relaxed: the perfect cell's and the defect's at charges of +2, 0, −1 and −2, and also as the trapped hole distorts it. The elements' energies are our DFT code's too, as the chemical potentials are. The structures, the spins, the orbitals that decide which states count and the relaxation that follows a capture are VASP's. So are r²SCAN's own gap and band edges above, and the energy by which the perfect crystal traps a carrier, which therefore compares only roughly with the energies here. Our DFT code holds the 4f electrons of Tm in the core too, with an f projector that was set by agreement with VASP.", "At the level (+1/0) the hole is localised on a single O (one with 1 La and 3 Tm neighbours). Its energy is taken from the orbital that it empties, in the distorted cell with that orbital filled, since r²SCAN would spread it out, and moves with the valence-band top from r²SCAN to HSE06. The level (0/−2) takes more than one electron at once, but there the charge −1 lies 0.05 eV higher, so near that a negative U isn't shown.", "At a charge of 0, it has 6 O at 2.18 to 2.49 Å, where La had 6 O at 2.37 to 2.77 Å (of which 1 O is now 3.34 Å away), and lies 0.3 Å off the site. At a charge of +2, it has 6 O at 2.17 to 2.32 Å, where La had 6 O at 2.37 to 2.77 Å, and lies 0.5 Å off the site, and one O atom has moved 1.1 Å off its site, and two O have formed a bond of 1.54 Å. At a charge of −2, it has 6 O at 2.17 to 2.47 Å, where La had 6 O at 2.37 to 2.77 Å (of which 1 O is now 3.41 Å away), and lies 0.4 Å off the site, and one O atom has moved 0.9 Å towards the defect's site. At a charge of +1 the defect has the localised hole. 65% of its orbital is on one O, with 17% on another O nearby. The first O's 3 bonds to Tm, of 2.18 to 2.27 Å, lengthen by between 0.11 and 0.15 Å, and its bond to La, of 2.57 Å, lengthens by 0.32 Å. The O moves 0.24 Å relative to those neighbours.", "At a charge of −2 the defect can capture a hole from the valence-band top, which frees 5.49 eV. The atoms then move, by 3.1 amu^½ Å in mass-weighted distance, and give 0.74 eV to phonons, so the emission peaks at 4.75 eV. Of that relaxation, 0.28 eV is the correction for the cell's size, mostly for the ions' polarisation beyond it. The motion and its forces are only those within the cell. By the forces that set off that motion, the phonons' mean energy is 49 meV. That makes the band 0.45 eV wide at half its height in the cold, and 0.52 eV at 300 K. The classical barrier to capture and the Huang–Rhys factor are too sensitive to the small forces that were left on the initial structure to be given. Any error in HSE06's gap passes into these energies. This capture is at the level (−1/−2), 5.49 eV above the valence-band top and 0.96 eV below the conduction-band bottom. That isn't among the levels above, since the state at a charge of −1 misses being stable by 0.05 eV where it comes nearest. In that state, with one unpaired electron and 74% of the atoms' spin on two Tm and two La, it has 6 O at 2.18 to 2.49 Å, where La had 6 O at 2.37 to 2.77 Å (of which 1 O is now 3.38 Å away), and lies 0.3 Å off the site, and one O atom has moved 0.7 Å towards the defect's site. Stiff modes rule the phonons' mean energy, so a Huang–Rhys factor made from it would be a lower bound. This isn't the light of a transition within Tm's own d or f shells, which wasn't calculated. The hole is taken from its band's edge, though by this method it first traps itself in this crystal, by 0.45 eV, which would lower the zero-phonon line by as much. In our tests in GaN, this method's emission peaks were 0.15 to 0.9 eV too low.", "Much of the conduction-band bottom lies on La, whose 4f levels r²SCAN misplaces, so the defect's levels are less sure than usual.", "By this method a hole also traps itself in the perfect crystal, by 0.45 eV, so no more than the rest of its depth binds it to the defect.", "O₂ is taken as no richer than at 1000 K and 1 bar, and all else is at 0 K. With the Fermi level near enough to the valence-band top, or less than 0.49 eV below the conduction-band bottom, its energy is below zero, so it would form until it had pushed the Fermi level back.", "By this method, the last hole at a charge of +2 is bound hardly more deeply, if at all, than one that traps itself in the perfect crystal, which gains 0.45 eV with its self-interaction avoided. So it may belong or pass to the host, and that charge may not be stable. By this method, the last two electrons at a charge of −2 leave the spin as it was, and this Tm's bonds about as long. So they may be a pair that the perfect crystal would trap too, which wasn't calculated, and that charge may not be the defect's own. The charge +1 came out stable by no more than this method's error, so it may not be stable at all. An electron that might trap itself beside it wasn't sought. This Tm has no valence electron left to give once the defect's charge is 0, so at +2 the further holes are on the host's atoms. Only the nearest neighbours are listed, so longer bonds may be left out. HSE06 often makes so wide a gap too narrow, by a few tenths of an eV or, in the widest, by over 2 eV, so levels may lie further from one edge or both than is given, and one just inside the true gap may be missed. The edges' error also passes into the formation energies of charged states, and of those with a shallow or localised carrier.", "With two or more holes, this defect may have a lower structure than the search found, since the atoms around it can then bond or move in more ways than were tried. So the values that this is likeliest to change aren't given, and the others are for the structures that were found.", "The remaining notes are on the crystal's structure and ground state.", "Learned potentials relaxed some other structures of this formula and put them higher, and DFT didn't calculate them, so one may still be lower."]}, "run_times": {"this_property": ["Our DFT code, r²SCAN single point (20 atoms, 36 k-points): 16 s on 4 vCPUs (Intel Xeon Platinum 8259CL).", "Our DFT code, HSE06 single point with band energies (20 atoms, 24 k-points, bands at 2 k-points): 2.2 min on 16 vCPUs (Intel Xeon).", "Our DFT code, r²SCAN single point with band energies (20 atoms, 64 k-points, bands at 4 k-points): 24 s on 4 vCPUs (Intel Xeon 6975P-C).", "Our DFT code, r²SCAN DFPT Γ-point phonons, permittivity and Born charges with their ground state (20 atoms, 36 k-points, 144-point k-mesh for the field's response in a reduced basis): 3.9 min on 16 vCPUs (AMD EPYC).", "pydefect, finite-size charge corrections, 37 runs: 2 to 5 s each on 4 vCPUs, summing to 99 s.", "Our DFT code, r²SCAN single point, 6 runs (80 atoms, 1 k-point): from 24 s to 59 s (spin-polarised, charged cell) on 16 vCPUs (Intel Xeon), summing to 3.8 min.", "Our DFT code, r²SCAN single point with band energies (20 atoms, 64 k-points, bands at 14 k-points): 14 s on 16 vCPUs (Intel Xeon).", "Its runs, timed or not, include those on the perfect crystal, and any on an element, but not those behind its hull of competing phases."]}}